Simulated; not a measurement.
{"formula": "Al(OH)3", "space_group": "P2_1/c", "property": "refractive index and optical absorption", "method": {"name": "r²SCAN+rVV10 by independent particles, moved to HSE06's gap, without excitons, local fields, phonons or spin–orbit coupling", "program": "dft", "known_error": "In our tests on 54 crystals with direct gaps over 1.2 eV, it missed the refractive index measured below the gap by 3% on average, while Abbe numbers were about a quarter too high, and absorption near the edge was often only half the measured."}, "notes": ["Local fields would lower the index and the absorption most for light polarised perpendicular to its layers. In our tests on four layered semiconductors, that index less the one within the layers was 0.2 to 0.6 too high, so a large birefringence may be half the real one, and a small one many times too small or of the wrong sign.", "The onsets share the error of HSE06's gap. In our tests on 19 crystals other than halides to which it gave over 6 eV, HSE06 missed the measured gap, mostly an edge of absorption, by 0.65 eV on average, and was usually too narrow.", "The remaining notes are on the crystal's structure and ground state.", "A real form can lie above another if it is made at high pressure or temperature. DFT can also misrank two forms, as r²SCAN puts rutile above anatase, and hcp Co above bcc.", "The gap in r²SCAN+rVV10 is typically 20 to 30% too narrow, by our tests."], "values": {"refractive_index_at_long_wavelengths": 1.58, "electronic_permittivity": 2.49, "refractive_index_at_589_nm": 1.59, "birefringence_at_long_wavelengths": 0.01, "birefringence_at_589_nm": 0.01, "abbe_number": 90, "onset_of_direct_absorption_at_1_per_μm_eV": 7.37, "onset_above_band_gap_eV": 0.05, "onset_of_direct_absorption_at_10_per_μm_eV": 8.09, "direct_absorption_at_589_nm_per_μm": 0, "efficiency_of_an_ideal_solar_cell_0.5_μm_thick_by_direct_absorption_percent": 0.0}, "measured": ["Measured: refractive index 1.583 (bayerite, at 589 nm, average index).", "Measured: refractive index 1.583 (bayerite, at 589 nm).", "Measured: refractive index 1.577 (gibbsite, at 589 nm, two equal principal indices).", "Measured: size of the birefringence 0.021 (gibbsite, at 589 nm).", "Measured: size of the birefringence 0.022 (gibbsite, at 589 nm).", "Measured: size of the birefringence 0.023 (hydrargillite (gibbsite))."], "structure": {"cell": {"a": 5.026, "b": 8.605, "c": 10.503, "beta": 118.28}, "sites": [["Al", "4e", 0.0298, 0.1653, 0.5035], ["Al", "4e", 0.4635, 0.6678, 0.4966], ["O", "4e", 0.1627, 0.6929, 0.8826], ["O", "4e", 0.2453, 0.1765, 0.3954], ["O", "4e", 0.2436, 0.5097, 0.1131], ["O", "4e", 0.2535, 0.6721, 0.6087], ["O", "4e", 0.2603, 0.0114, 0.8877], ["O", "4e", 0.3389, 0.1913, 0.1178], ["H", "4e", 0.0263, 0.7319, 0.7862], ["H", "4e", 0.0593, 0.0395, 0.8708], ["H", "4e", 0.2579, 0.5057, 0.2091], ["H", "4e", 0.2935, 0.0957, 0.1509], ["H", "4e", 0.3333, 0.0802, 0.3849], ["H", "4e", 0.386, 0.7044, 0.7084]], "relaxed_in": "r²SCAN+rVV10", "starting_structure": "a measured one from the Crystallography Open Database"}, "ground_state": {"method": "r²SCAN+rVV10", "program": "dft", "energy_above_hull_meV_per_atom": 12, "magnetic_order": "none"}, "notes_on_the_results": {"notes": ["Every transition is moved up by 1.25 eV, which makes the least direct gap 7.32 eV, as in HSE06. That is also its band gap.", "The transition across r²SCAN+rVV10's least direct gap, at Γ, is allowed: its Kane energy 2|p|²/m is 1.31 eV, as a mean over polarisations. Another strong transition lies only 0.05 eV higher, and isn't counted.", "Some polarisation reaches 1 per μm at 7.34 eV, and at 7.50 eV all of them do, a spread of 0.16 eV. The first polarisation lies nearly perpendicular to the ab plane and the last along b, 90° apart.", "Up to 14 eV, the mean ε₂, smoothed by 0.1 eV, has a peak of 0.93 at 9.7 eV.", "The remaining notes are on the crystal's structure and ground state.", "The crystal lies 12 meV per atom above another structure of this formula, one from the Materials Project in space group P2_12_12_1."]}, "run_times": {"this_property": ["HSE06 single point with band energies (56 atoms, 16 k-points, bands at 5 k-points): 27 s on 16 vCPUs (AMD EPYC).", "r²SCAN+rVV10 single point with independent-particle optics (56 atoms, 54 k-points, 215 bands, k·p interpolation between the k-points): 30 s on 16 vCPUs (AMD EPYC).", "r²SCAN+rVV10 single point with independent-particle optics (56 atoms, 54 k-points, 1 k-point for the optics, 87 empty bands): 21 s on 16 vCPUs (AMD EPYC).", "Together these used 21 vCPU-minutes."]}}